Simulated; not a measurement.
{"formula": "Rb(O2)3", "space_group": "C2/c", "property": "magnetic ground state among collinear orders", "method": {"name": "r²SCAN", "program": "dft", "known_error": "On insulators without a U in our tests, it told rightly whether a magnet has a net moment or is an antiferromagnet in 124 of 135, missed measured ordered moments by 0.4 μB on average, and gave an order to 9 of 22 that really have none. Its competing phases and elements may have used any of our builds. Put on one zero, their energies agreed within 0.13 meV per atom in nine of ten, but about one magnetic run in fifty ended in another state."}, "notes": ["The moments are spins alone, and a site's is that within a sphere whose radius is about 0.4 of its atom's shortest bond.", "A label such as O2 counts that element's sites, in the structure's order.", "Where the moments lie on non-metals, the gap in r²SCAN can be far narrower than a hybrid functional's."], "caution": "Some of these results are doubtful; see the notes after them.", "structure": {"cell": {"a": 8.315, "b": 5.615, "c": 9.908, "beta": 67.71}, "sites": [["Rb", "4e", 0, 0.0824, 0.25], ["O", "8f", 0.1161, 0.2945, 0.9293], ["O", "8f", 0.2374, 0.1823, 0.4551], ["O", "8f", 0.4079, -0.0587, 0.6548]], "relaxed_in": "r²SCAN", "starting_structure": "a calculated one, made by putting other elements into a structure from the Materials Project or the Crystallography Open Database and relaxing it with the learned potential PET-OMat"}, "values": {"magnetic_order": "antiferromagnetic", "kind_of_order_is_decided_in_this_method": true, "net_moment_μB_per_formula_unit": 0.0, "site_moments_μB": {"O2": [0.48, -0.48], "O1": [0.47, -0.47], "O3": [0.49, -0.49]}, "list_of_orders": [{"order": "the ground state's order (spins opposed in all of the O1–O3 pairs at 2.69 Å, none of the O1–O2 pairs at 2.79 Å and none of the O3–O3 pairs at 2.85 Å)", "energy_meV_per_magnetic_atom": -16.3}, {"order": "spins opposed in all of the O1–O3 pairs at 2.69 Å, all of the O1–O2 pairs at 2.79 Å and all of the O3–O3 pairs at 2.85 Å", "energy_meV_per_magnetic_atom": -7.1}, {"order": "spins opposed in none of the O1–O3 pairs at 2.69 Å, all of the O1–O2 pairs at 2.79 Å and all of the O3–O3 pairs at 2.85 Å", "energy_meV_per_magnetic_atom": -6.5}, {"order": "parallel spins", "energy_meV_per_magnetic_atom": 0}]}, "ground_state": {"method": "r²SCAN", "program": "dft", "energy_above_hull_meV_per_atom": 0}, "notes_on_the_results": {"notes": ["By their coarse meshes of k-points, the list's energies can be several meV off.", "The crystal's relaxation moved far from the starting structure.", "Spins are parallel out to 1.25 Å, and opposed in all of the O1–O3 pairs at 2.69 Å and in none of the O1–O2 pairs at 2.79 Å.", "This is the lowest state found from 24 collinear starts. The list's distances and energies, per O, are from rougher runs with fewer k-points, on one structure close to the final one. With the two compared states relaxed and with the full k-points, this state lies 7.3 meV per O below parallel spins. The list leaves out further states, from +0.5 up."]}}